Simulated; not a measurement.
{"formula": "Na2LiPdF6", "space_group": "P2_1/c", "property": "electric field gradients and quadrupole couplings", "method": {"name": "r²SCAN", "program": "dft", "known_error": "In our tests on 74 crystals, none a known magnet or with a U, 83 quadrupole couplings lay typically 10% from the measured ones, but small ones can be far off, and in four salts with nearly degenerate d orbitals Fe's Mössbauer splittings were mostly 1.6 to 3 times too large."}, "notes": ["The gradients are for atoms at rest. Vzz is the tensor's principal value of largest size. A coupling is the size of eQVzz/h, for the isotope's tabulated quadrupole moment Q (Stone, IAEA, INDC(NDS)-0833, 2021). A site's number counts its element's sites in the structure's order.", "The gradients are those of the magnetic state, whose order, uneven filling of the orbitals or slight distortion can give a site a gradient or an asymmetry that the structure's symmetry forbids. Where it makes a site's atoms differ, the largest is given. An NQR line leaves out the hyperfine field of that order, which would split it.", "The remaining notes are on the crystal's structure and ground state.", "r²SCAN can choose the wrong magnetic order, or give one to a crystal that really has none."], "caution": "The crystal's structure or ground state is in some doubt; see the notes after the results.", "structure": {"cell": {"a": 5.436, "b": 5.555, "c": 9.186, "beta": 123.54}, "sites": [["Na", "4e", 0.2145, 0.0612, 0.7388], ["Li", "2a", 0, 0, 0], ["Pd", "2d", 0.5, 0, 0.5], ["F", "4e", 0.1243, 0.2159, 0.4419], ["F", "4e", 0.253, 0.7103, 0.4395], ["F", "4e", 0.3696, 0.0446, 0.2554]], "relaxed_in": "r²SCAN", "starting_structure": "a calculated one from the Alexandria database"}, "values": {"sites": {"Na": {"Vzz_1e21_V_per_m2": -0.68, "asymmetry": 0.1, "Vzz_axis": "towards a neighbouring F", "isotope": "23Na", "quadrupole_coupling_size_MHz": 1.71, "highest_NQR_line_MHz": 0.854}, "Li": {"Vzz_1e21_V_per_m2": -0.178, "asymmetry": 0.37, "isotope": "7Li", "quadrupole_coupling_size_MHz": 0.172, "highest_NQR_line_MHz": 0.088}, "Pd": {"Vzz_1e21_V_per_m2": null}, "F1": {"Vzz_1e21_V_per_m2": 8.62, "asymmetry": 0.08}, "F2": {"Vzz_1e21_V_per_m2": 16.9, "asymmetry": 0.04}, "F3": {"Vzz_1e21_V_per_m2": 16.6, "asymmetry": 0.1}}}, "ground_state": {"method": "r²SCAN", "program": "dft", "energy_above_hull_meV_per_atom": 18, "magnetic_order": "ferromagnetic", "kind_of_order_is_decided_in_this_method": false}, "notes_on_the_results": {"notes": ["In 10²¹ V/m², Vzz comes out as −17.8 (asymmetry 0.05) at Pd. That isn't given as a value, since it's what is left of large parts that cancel, on which our codes have disagreed.", "Among the atoms of Na, Vzz lies along 2 different directions.", "The remaining notes are on the crystal's structure and ground state.", "The magnetic order is undecided, since the lowest states are too close to rank with confidence.", "The gap depends on the order: in r²SCAN and on the same k-points, another state, with opposed spins and no net moment, has a gap that is 0.10 eV wider.", "Without a U, the gap in r²SCAN of a compound with moments on an open d shell can be several times too narrow."]}, "run_times": {"this_property": ["r²SCAN single point with electric field gradients (20 atoms, 168 k-points, spin-polarised): 31 s on 16 vCPUs (Intel Xeon)."]}}